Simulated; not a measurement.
{"formula": "Ca3Pt2Si4", "space_group": "C2/m", "property": "orbital make-up of the electronic states", "method": {"name": "r²SCAN, with Löwdin's projections of the states", "program": "our DFT code", "known_error": "In our tests on 61 crystals, our DFT code and VASP agreed within 0.05 eV on a centre and 1 point on a share nine times in ten, but another choice of orbitals often changes a share by 10 to 60% of itself, and typically moves a centre by 0.1 eV, or by 0.3 for an early metal's d and 0.7 for a metal's p."}, "notes": ["Our DFT code projects the states on free atoms' orbitals, made orthogonal by Löwdin's method, and our own script averages over energy, so counts and shares are approximate.", "A shell's centre is the mean energy of the middle 80% of its filled states, over all its element's atoms, and its marks are the means around their 10% and 90% points. Its count includes its share of the bonds, so a formally empty shell has one too.", "Energies are from the Fermi level, and states are counted down to −12 eV, or −17 for Si 3p. A shell may have gaps between its marks, so its centre is a mean and needn't be a level. Weight in a distant band can pull a mark far out, and the centre too.", "Densities of states are of both spins, and are converged to about 5%, except beside narrow peaks and in dips. Those at the Fermi level are averaged over about 0.1 eV, so beside a steep edge they take in its tail.", "The rest of the states lies in shells that aren't named, such as most elements' outer s, or in no orbital, as between the atoms. Most metals' empty p shells aren't projected on, so their neighbours' counts and shares take in part of that weight.", "The empty d shell of Ca is projected on for the shares, and not for the counts.", "The d shell of Ca is wide enough to take in part of the neighbours' states, so its weight at the Fermi level can be too high.", "These states are calculated without spin–orbit coupling, which would split Pt 5d."], "structure": {"cell": {"a": 11.471, "b": 3.909, "c": 8.521, "beta": 97.9}, "sites": [["Ca", "2a", 0, 0, 0], ["Ca", "4i", 0.3318, 0, 0.3361], ["Pt", "4i", 0.3901, 0, 0.7234], ["Si", "4i", 0.0516, 0, 0.3899], ["Si", "4i", 0.2804, 0, 0.9388]], "relaxed_in": "r²SCAN", "starting_structure": "a calculated one from the Alexandria database"}, "values": {"filled_shells": {"Pt 5d": {"electrons_per_atom": 9.2, "centre_eV": -3.94, "lower_mark_eV": -5.6, "upper_mark_eV": -2.3}, "Si 3p": {"electrons_per_atom": 3.3, "centre_eV": -3.21, "lower_mark_eV": -6.7, "upper_mark_eV": -0.7}}, "states_at_the_fermi_level_per_eV_per_atom": 0.26, "mean_states_per_eV_per_atom_in_ranges_from_the_fermi_level": {"−1.5 to 0 eV": 0.43, "−0.3 to 0 eV": 0.27, "0 to 0.3 eV": 0.29, "0 to 1.5 eV": 0.37}, "shares_at_the_fermi_level_percent": {"Si 3p": 43, "Ca 3d": 27, "Pt 5d": 15, "the rest": 16}, "states_at_the_fermi_level_per_eV_per_atom_of_its_element": {"Ca 3d": 0.21, "Pt 5d": 0.17, "Si 3p": 0.25}}, "ground_state": {"method": "r²SCAN", "program": "our DFT code", "energy_above_hull_meV_per_atom": 10, "magnetic_order": "none"}, "notes_on_the_results": {"notes": ["Within 1.5 eV of the Fermi level the density of states, per eV and atom and averaged over about 0.1 eV, is highest (0.57) at −1.10 eV. Within 1.5 eV of the Fermi level it is lowest (0.26) at −0.10 eV."]}, "run_times": {"this_property": ["Our DFT code, r²SCAN single point with density of states, 2 runs (9 atoms, 500 k-points, 2,592-point k-mesh for the density of states): 35 to 45 s each on 16 vCPUs (AMD EPYC).", "Of these, the runs added for the analysis of the shells (methods run: r²SCAN) used 9.3 vCPU-minutes.", "Of these, the runs added for the analysis of the Fermi level (methods run: r²SCAN) used 12 vCPU-minutes.", "A calculation may also rest on runs that weren't added for it."]}}